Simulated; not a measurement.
{"formula": "W7MoSe16", "space_group": "P-6m2", "property": "point defect", "of": {"defect": "Nb on Mo's site"}, "method": {"name": "HSE06 supercell at one k-point, with the atoms held where r²SCAN+rVV10 left them after a search in PBEsol, and corrected for its size", "program": "VASP 6.6.1, with our DFT code for the band gap and the permittivities, and pydefect 0.10.1 for the correction", "known_error": "Only two deep acceptors' levels were checked, which were 0.06 and 0.13 eV deeper than measured."}, "notes": ["Charges from +1 to −1 were calculated, in a supercell of 72 atoms whose images lie 11.4 Å apart. There, at one mean-value k-point, away from Γ, VASP relaxed seven defect structures with PBEsol, and then, with r²SCAN+rVV10, the best at each charge that the defect held. A relaxation stops, often at its first step in the second functional, once it is predicted to gain under 4 meV more in the first or 8 meV in the second, and that gain is counted. One that runs out of steps may have up to 50 meV left. The size correction (after Kumagai and Oba) uses a static permittivity of 6.4 to 14.8 by axis.", "Where Nb has a partly filled d or f shell, its levels are less sure, since its structures and spins are r²SCAN's, and a hybrid too can misplace such a shell.", "Only the nearest neighbours are listed, so longer bonds may be left out."], "caution": "Some of these results are doubtful; see the notes after them.", "structure": {"cell": {"a": 6.602, "c": 13.143}, "sites": [["W", "1a", 0, 0, 0], ["W", "3j", 0.5, 0.5, 0], ["W", "3k", 0.8327, 0.1673, 0.5], ["Mo", "1d", "1/3", "2/3", 0.5], ["Se", "2g", 0, 0, 0.3737], ["Se", "2h", "1/3", "2/3", 0.1267], ["Se", "6n", 0.5001, 0.4999, 0.3734], ["Se", "6n", 0.8333, 0.1667, 0.1267]], "relaxed_in": "r²SCAN+rVV10", "starting_structure": "an ordered model of a disordered alloy, made by putting other elements into a structure from the Materials Project or the Crystallography Open Database and relaxing it with the learned potential PET-OMat"}, "values": {"host_band_gap_eV": 1.48, "stable_charges": [0, -1], "transition_levels": [{"charges": "0/-1", "above_valence_band_eV": null, "below_conduction_band_eV": null}]}, "ground_state": {"method": "r²SCAN+rVV10", "program": "our DFT code", "energy_above_hull_meV_per_atom": 0, "magnetic_order": "none"}, "notes_on_the_results": {"notes": ["VASP then ran HSE06 on two of the defect's structures and on the perfect cell, with the atoms held. Those are the states that were stable in r²SCAN or might become so, and the hybrid hasn't tested any other charge. The valence-band top is the perfect cell's highest level, moved by r²SCAN's step from its k-point to the true top, and the gap of 1.5 eV is HSE06's by our DFT code. These values leave out spin–orbit coupling, which narrows the ground state's gap by 0.07 eV.", "A carrier is widely spread in the hybrid. In so small a cell its exchange with itself and the size correction then make its level too deep, so that isn't settled. In our tests such acceptors came out 0.15 to 0.35 eV deeper than measured.", "As the Fermi level rises through the gap, the defect's charge goes from 0 to −1. (0/−1) isn't settled, and came out 0.23 eV above the valence-band top and 1.25 eV below the conduction-band bottom. No positive state was found to be stable in the gap.", "Counting from the valence-band top, the study from r²SCAN+rVV10's energies, in the same gap, has (0/−1) shallow, about 0.093 eV from the valence-band top by a hydrogen-like model.", "At a charge of 0, with one unpaired electron, it has 6 Se at 2.58 Å, where Mo had 6 Se at 2.53 Å. At a charge of −1, it has 6 Se at 2.58 Å, where Mo had 6 Se at 2.53 Å.", "At a charge of 0 a carrier has a wide orbital, which in so small a cell gains up to 0.09 eV too much by exchange with itself, so it may be bound that much less.", "The remaining notes are on the crystal's structure and ground state.", "At its size, the gap in r²SCAN+rVV10 is typically 20 to 40% too narrow, by our tests, and can be under half the real one."]}, "run_times": {"this_property": ["Our DFT code, r²SCAN single point, 2 runs (24 atoms): 18 s (32 k-points) and 41 s (108 k-points) on 4 vCPUs (AMD EPYC 9R45).", "Our DFT code, r²SCAN single point with band energies (24 atoms, 32 k-points, bands at 40 k-points): 27 s on 16 vCPUs (AMD EPYC).", "Our DFT code, r²SCAN single point with band energies, 3 runs (24 atoms): from 33 s (32 k-points, bands at 8 k-points) to 36 s (75 k-points, bands at 4 k-points) on 4 vCPUs (AMD EPYC), summing to 1.7 min.", "Our DFT code, HSE06 single point with band energies (24 atoms, 32 k-points, bands at 2 k-points): 2.4 min on 32 vCPUs (AMD EPYC).", "Our DFT code, r²SCAN DFPT Γ-point phonons, permittivity and Born charges with their ground state (24 atoms, 75 k-points, further k-points of its own for the field's response): 4.9 min on 16 vCPUs (AMD EPYC).", "pydefect, finite-size charge corrections, 7 runs: 2 to 3 s each on 4 vCPUs (AMD EPYC), summing to 18 s.", "Its runs, timed or not, include those on the perfect crystal, and the semilocal search for the defect's structures."]}}